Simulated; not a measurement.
{"formula": "Sr2GaGeP", "space_group": "P2_1/m", "property": "Seebeck coefficient against doping and temperature", "of": {"carriers": "holes"}, "method": {"name": "Boltzmann equation at a constant relaxation time, on HSE06's bands with spin–orbit coupling, as our own script fitted them to its levels and r²SCAN's", "program": "The DFT code and BoltzTraP2 26.3.1", "known_error": "In our tests on five undoped semimetals at 300 K, it had the wrong sign in two, and missed the measured coefficients by 8 to 79 μV/K, while it gave another, Fe₂VAl, a false gap of about 1 eV. In later tests with the DFT code on ScAs and WSi₂, whose bands overlap by over 1 eV, it had the right signs, and missed their small coefficients by up to 7 μV/K. In our tests on 16 doped crystals with gaps under 1 eV in r²SCAN, it missed 66 measured coefficients by 20 μV/K in the median, and nine in ten by under 70. Our checks add no k-points between the lines that a note describes, so a value can occasionally be off by several times what they show, above all where many bands cross near an edge, as in a supercell."}, "notes": ["The undoped values hang on the gap, and the coefficient above all on the assumption that electrons and holes have the same relaxation time. At 300 K they hold only for a perfect crystal, since a real one's defects can outnumber so few carriers.", "Each mass is that of one parabolic band with as many holes and the same conductivity or Seebeck coefficient. Those are of the holes alone, and count the undoped crystal's own among them.", "The values without an axis are for grains of all orientations side by side. In so low a symmetry the axes are the conductivity's principal ones, which are found anew at each doping and temperature.", "While one sign of carrier conducts, the coefficient depends on how the relaxation time changes with energy, and not on its length. The second set of values has scattering in proportion to the density of states, which in doped crystals missed measurements by more, nearly always falling short, and sometimes had the wrong sign.", "The highest power factor is sought among the dopings of 10¹⁷ to 10²¹ per cm³ that give the coefficient the carriers' own sign, and leave the Fermi level within 0.5 eV of the gap.", "Doping only moves the Fermi level in the static crystal's bands, which is crude at 10²¹ per cm³. Phonon drag and polarons are left out, and whether the crystal can be so doped or so heated isn't calculated."], "caution": "Some of these results are doubtful; see the notes after them.", "structure": {"cell": {"a": 7.449, "b": 4.237, "c": 9.319, "beta": 107.41}, "sites": [["Sr", "2e", 0.1858, 0.25, 0.4024], ["Sr", "2e", 0.2316, 0.25, 0.9653], ["Ga", "2e", 0.5038, 0.25, 0.7346], ["Ge", "2e", 0.6855, 0.25, 0.301], ["P", "2e", 0.8239, 0.25, 0.8232]], "relaxed_in": "r²SCAN+rVV10", "starting_structure": "a calculated one, made by putting other elements into a structure from the Materials Project or the Crystallography Open Database and relaxing it with the learned potential PET-OMat"}, "values": {"net_doping_per_cm3": [1e+18, 1e+19, 1e+20, 1e+21], "seebeck_coefficient_microvolt_per_K": {"300 K": [370, 184, 62, null], "600 K": [242, 268, 115, null], "900 K": [107, 196, 153, 34]}, "seebeck_coefficient_with_scattering_by_density_of_states_microvolt_per_K": {"300 K": [317, 134, 24, null], "600 K": [328, 210, 56, null], "900 K": [232, 216, 89, -33]}, "seebeck_coefficient_by_axis_microvolt_per_K": {"best conducting": {"300 K": [369, 184, 62, null], "600 K": [296, 271, 116, null], "900 K": [163, 226, 155, 28]}, "second": {"300 K": [372, 186, 64, null], "600 K": [30, 266, 116, null], "900 K": [-122, 110, 150, 27]}, "third": {"300 K": [366, 180, 52, null], "600 K": [32, 229, 92, null], "900 K": [-21, -8, 125, 158]}}, "conductivity_over_relaxation_time_1e18_per_ohm_m_s": {"300 K": [0.13, 1.3, 11, null], "600 K": [0.26, 1.2, 9.9, null], "900 K": [1.3, 1.7, 8.9, 38]}, "conductivity_over_relaxation_time_by_axis_1e18_per_ohm_m_s": {"best conducting": {"300 K": [0.34, 3.3, 27, null], "600 K": [0.61, 3.0, 25, null], "900 K": [2.9, 4.1, 23, 99]}, "second": {"300 K": [0.041, 0.4, 3.3, null], "600 K": [0.095, 0.37, 3.1, null], "900 K": [0.52, 0.57, 2.8, 9.9]}, "third": {"300 K": [0.022, 0.21, 1.6, null], "600 K": [0.062, 0.19, 1.4, null], "900 K": [0.33, 0.35, 1.2, 5.5]}}, "undoped_seebeck_coefficient_microvolt_per_K": {"300 K": 240, "600 K": 128, "900 K": 92}, "undoped_seebeck_coefficient_with_scattering_by_density_of_states_microvolt_per_K": {"300 K": 628, "600 K": 333, "900 K": 232}, "undoped_seebeck_coefficient_by_axis_microvolt_per_K": {"best conducting": {"300 K": 404, "600 K": 215, "900 K": 150}, "second": {"300 K": -369, "600 K": -219, "900 K": -150}, "third": {"300 K": 9, "600 K": -4, "900 K": -24}}, "undoped_conductivity_over_relaxation_time_1e18_per_ohm_m_s": {"300 K": 0.0018, "600 K": 0.21, "900 K": 1.2}, "undoped_conductivity_over_relaxation_time_by_axis_1e18_per_ohm_m_s": {"best conducting": {"300 K": 0.004, "600 K": 0.47, "900 K": 2.8}, "second": {"300 K": 0.00089, "600 K": 0.096, "900 K": 0.53}, "third": {"300 K": 0.00052, "600 K": 0.057, "900 K": 0.33}}, "undoped_carriers_of_each_sign_per_cm3": {"300 K": 9200000000000000.0, "600 K": 1.2e+18, "900 K": 8.6e+18}, "fermi_level_below_the_valence_band_top_eV": {"300 K": [-0.05, 0.03, 0.17, null], "600 K": [-0.12, -0.03, 0.15, null], "900 K": [-0.11, -0.07, 0.12, 0.5]}, "conductivity_mass_in_electron_masses": {"300 K": [0.21, 0.22, 0.27, null], "600 K": [0.24, 0.24, 0.29, null], "900 K": [0.28, 0.28, 0.32, 0.74]}, "seebeck_mass_in_electron_masses": {"300 K": [0.38, 0.39, 0.45, null], "600 K": [0.41, 0.42, 0.46, null], "900 K": [0.44, 0.44, 0.46, 0.38]}, "highest_power_factor_over_relaxation_time_1e10_W_per_m_K2_s": {"300 K": 4.7, "600 K": 13, "900 K": 21}, "doping_at_that_power_factor_per_cm3": {"300 K": 2e+19, "600 K": 7e+19, "900 K": 1e+20}, "seebeck_coefficient_at_that_power_factor_microvolt_per_K": {"300 K": 130, "600 K": 132, "900 K": 146}, "gap_of_these_bands_eV": 0.39}, "ground_state": {"method": "r²SCAN+rVV10", "program": "dft", "energy_above_hull_meV_per_atom": 47, "magnetic_order": "none"}, "notes_on_the_results": {"notes": ["The bands are r²SCAN's, corrected by a fit to HSE06's own levels at 38 k-points. Near the edges the fit misses a point that is left out of it by about 3 meV, on average.", "The bands have a gap of 0.39 eV, against a gap of 0.14 eV in r²SCAN with spin–orbit coupling. HSE06 was made self-consistent on a thin k-mesh, which can widen a narrow gap by about 0.05 eV.", "Within 0.3 eV of their top, the valence bands have maxima at Γ (one valley).", "The sums count the calculated bands' states within 1.2 eV of the band edges, with BoltzTraP2's limit on the Fermi function's argument (fd._FD_XMAX) set to 60. For the second set, our script finds the mean squared velocity at each energy in bins of 0.005 meV, on up to eight randomly shifted k-meshes.", "BoltzTraP2 interpolated the bands from 1,635 k-points that symmetry leaves distinct, and misses further points near the edges by about 1 meV. The crystal's lattice planes lie up to 8.9 Å apart, so each k-point near a band edge was put on a line of 12 across the zone, at right angles to those planes. As a check, the sums were repeated with lines of half as many, and with a Fourier series that is smoother from one line to the next, each time with other random shifts. That changes the given tables of Seebeck coefficients and conductivities by 5% or less, with a coefficient's size taken as at least 86 μV/K and at most 500.", "The undoped crystal's own electrons and holes change the coefficient by 10 μV/K or more up to 10¹⁸ per cm³ at 600 K and up to 10¹⁹ at 900 K, and the second set's often at heavier doping and lower temperature too. Those values hang on the gap, and on giving electrons and holes the same relaxation time.", "A null Seebeck coefficient at one doping is where the Fermi level would lie over 0.5 eV beyond the gap, which wasn't calculated.", "The remaining notes are on the crystal's structure and ground state.", "In r²SCAN+rVV10, a gap as narrow as this crystal's is often half the real one, or less."]}, "run_times": {"this_property": ["r²SCAN single point, 2 runs (10 atoms): 9 s (36 k-points) and 24 s (144 k-points) on 4 vCPUs (AMD EPYC).", "r²SCAN single point with band energies (10 atoms, 90 k-points, bands at 118 k-points): 14 s on 16 vCPUs (AMD EPYC).", "r²SCAN single point with band energies, 2 runs (10 atoms, 90 k-points): 14 s (bands at 10 k-points) and 20 s (bands at 36 k-points) on 4 vCPUs (AMD EPYC).", "r²SCAN+SOC single point with band energies, 8 runs (10 atoms, 72 k-points): from 17 s (bands at 6 k-points) to 57 s (bands at 100 k-points) on 16 vCPUs, summing to 5.1 min.", "Gaussian-process model of a hybrid's correction to the bands, 3 runs: 1 to 2 s each on 4 vCPUs (AMD EPYC), summing to 4 s.", "HSE06+SOC single point with band energies, 2 runs (10 atoms, 18 k-points, light settings): 68 s (bands at 12 k-points) and 1.9 min (bands at 18 k-points) on 16 vCPUs (Intel Xeon).", "r²SCAN+SOC single point with band energies, 8 runs (10 atoms, 72 k-points, bands at 136 k-points): 90 s to 3.1 min each on 16 vCPUs (Intel Xeon), summing to 15 min.", "BoltzTraP2, band interpolation and Boltzmann transport, 3 runs (10 atoms, 7 bands): from 36 s to 67 s (both of those: 1,635 irreducible k-points) on 4 vCPUs (AMD EPYC), summing to 2.6 min.", "BoltzTraP2, band interpolation and search for valleys (10 atoms, 7 bands, 553 irreducible k-points): 19 s on 4 vCPUs (AMD EPYC).", "Together these used 6.4 vCPU-hours."]}}